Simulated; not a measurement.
{"formula": "FeC6N2H4Br2", "space_group": "Pmc2_1", "property": "magnetic ordering temperature, exchange couplings and magnons", "method": {"name": "r²SCAN+rVV10 fit to collinear orders' energies, with a classical Monte Carlo", "program": "The DFT code and UppASD 6.0.2", "known_error": "On insulators in our tests, it came within a quarter of the measured ordering temperature for 8 of 17, and was mostly too high."}, "notes": ["The couplings are from the energies of collinear orders, with the relaxed crystal held. 10 runs were made, in cells of up to 60 atoms. The k-meshes have 20 to 40 points.", "The Curie–Weiss temperature is much rougher than an ordering temperature, and can have the wrong sign where couplings compete.", "A coupling's neighbours are the number of such pairs that an atom of its first site has, on average.", "With the same couplings, quantum spins S would have mean-field and Curie–Weiss temperatures (S + 1)/S times as large as these classical ones.", "For Cr, Mn, Fe and Ni, r²SCAN's couplings are about 1.2 to 2.2 times too strong (judging by Alaei et al., arXiv:2504.15764). Classical spins order too low, which partly hides that in the temperature.", "The remaining notes are on the crystal's structure and ground state.", "Without a U, the gap in r²SCAN+rVV10 of a compound with moments on an open d shell can be several times too narrow.", "r²SCAN+rVV10 can choose the wrong magnetic order, or give one to a crystal that really has none."], "caution": "Some of these results are doubtful; see the notes after them.", "values": {"neel_temperature_K": 19, "mean_field_temperature_K": 53, "curie_weiss_temperature_K": -29, "model_keeps_the_order": true, "magnon_bandwidth_meV": 8.4, "fastest_magnon_speed_km_per_s": 3.5, "mean_spins_with_what_they_induce_μB": {"Fe": 4.0}, "chief_couplings": [{"pair": "Fe–Fe", "distance_Å": 3.69, "neighbours": 2, "spins": "opposed", "J_meV": -5.29}, {"pair": "Fe–Fe", "distance_Å": 8.21, "neighbours": 2, "spins": "parallel", "J_meV": 1.56}]}, "structure": {"cell": {"a": 3.69, "b": 7.181, "c": 16.145}, "sites": [["Fe", "2a", 0, 0.1024, 0], ["C", "2a", 0, 0.1438, 0.3351], ["C", "2a", 0, 0.1616, 0.1857], ["C", "2a", 0, 0.2525, 0.2621], ["C", "2a", 0, 0.4476, 0.2646], ["C", "2a", 0, 0.4412, 0.1161], ["C", "2a", 0, 0.4592, 0.6898], ["N", "2a", 0, 0.0512, 0.3936], ["N", "2a", 0, 0.2538, 0.1139], ["H", "2a", 0, 0.0113, 0.1821], ["H", "2a", 0, 0.3088, 0.6872], ["H", "2a", 0, 0.488, 0.5569], ["H", "2a", 0, 0.521, 0.3232], ["Br", "2b", 0.5, 0.1222, 0.5585], ["Br", "2b", 0.5, 0.322, 0.9398]], "relaxed_in": "r²SCAN+rVV10", "starting_structure": "a measured one from the Crystallography Open Database"}, "ground_state": {"method": "r²SCAN+rVV10", "program": "dft", "energy_above_hull_meV_per_atom": 243, "magnetic_order": "antiferromagnetic"}, "notes_on_the_results": {"notes": ["They are fitted to E = −Σ J e·e over pairs of unit vectors, so a positive J favours parallel spins. There are 3 couplings, out to 8.2 Å, which take in those of longer bonds. Of the couplings, 1 is too small to tell from none, and taken as none. The fit has no separate term for one bond within that reach. The fit misses the energies by 0.12 meV per spin, where those energies span 14 meV per spin.", "All of one atom's couplings add up to: Fe +13.7 meV. In such a sum each counts as positive where it favours this order. In the model, parallel spins lie 11 meV per spin above this order, with the structure held.", "In the model this order is stable against every small turn, so no spiral, canting or other order lies lower.", "In one direction its order has next to no stiffness, since its layers or chains are hardly coupled or since couplings cancel, and a lone layer or chain of such spins never quite orders. So the Monte Carlo's figure is only an estimate: the temperature at which the order spreads across the finite sample that was simulated, or across one of its layers. Whether and where the real crystal orders would depend on its anisotropy and on quantum fluctuations, which are left out.", "The magnons are from linear spin-wave theory without anisotropy. The long waves' speed in the slowest direction couldn't be settled."]}, "run_times": {"this_property": ["r²SCAN+rVV10 single point, 10 runs (spin-polarised): from 17 s (30 atoms, 40 k-points) to 61 s (60 atoms, 24 k-points) on 16 vCPUs (AMD EPYC), summing to 6.2 min.", "UppASD, classical Heisenberg Monte Carlo temperature scan with the model's ground state and spin waves (4 spins and 8 couplings per cell, supercells of some thousands of spins): 24 s on 16 vCPUs (Intel Xeon).", "Together these used 1.7 vCPU-hours."]}}